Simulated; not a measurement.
{"formula": "BaLaCuS3", "space_group": "Cmcm", "property": "spin–orbit splittings at the band edges", "method": {"name": "r²SCAN with spin–orbit coupling", "program": "dft", "known_error": "In our tests on 11 semiconductors with no atom heavier than tellurium, r²SCAN's split-off energies were typically 5% under the measured ones (in Carrier and Wei, arXiv:cond-mat/0403409), while its gaps are usually too narrow, and its spin splittings have had only one test against measurement (Sakano et al., arXiv:1205.3005)."}, "notes": ["The bands, and so the gap, were made self-consistent with spin–orbit coupling, with no atom moved.", "The crystal has an inversion, which with time reversal keeps every level twofold, so no band's spins are split.", "Coordinates of k are in the reciprocal axes of the conventional cell.", "The remaining notes are on the crystal's structure and ground state.", "r²SCAN+rVV10 puts Cu's and Ag's filled d levels too high, so such a compound's gap is typically 0.6 to 1.1 eV too narrow, and can close."], "caution": "The crystal's structure or ground state is in some doubt; see the notes after the results.", "values": {"r²SCAN_gap_without_the_coupling_eV": 1.58, "r²SCAN_gap_with_the_coupling_eV": 1.57, "valence_top_at": "Γ", "conduction_bottom_at": "zone-boundary point k = (0, 1, 0)", "valence_spin_splitting_meV": 0, "valence_spin_splitting_coefficient_α_eV_Å": 0, "conduction_spin_splitting_meV": 0, "conduction_spin_splitting_coefficient_α_eV_Å": 0}, "structure": {"cell": {"a": 4.13, "b": 13.39, "c": 10.76}, "sites": [["Ba", "4c", 0, 0.2563, 0.25], ["La", "4a", 0, 0, 0], ["Cu", "4c", 0, 0.5333, 0.25], ["S", "4c", 0, 0.9338, 0.25], ["S", "8f", 0, 0.3631, 0.5758]], "relaxed_in": "r²SCAN+rVV10", "starting_structure": "a calculated one from the Alexandria database"}, "ground_state": {"method": "r²SCAN+rVV10", "program": "dft", "energy_above_hull_meV_per_atom": 19, "magnetic_order": "none"}, "notes_on_the_results": {"notes": ["Without the coupling, the valence edge at Γ has three levels within 99 meV. With it, the second pair of levels there lies 32 meV lower than the first, and the third 103 meV lower. The closest fit to one threefold level has a split-off energy of 24 meV. That doesn't count as a value, since unrelated levels can fit so small an energy by chance.", "Without the coupling, the conduction edge isn't a threefold level that lies clear of the other bands, so it gets no split-off energy.", "The remaining notes are on the crystal's structure and ground state.", "The crystal lies 19 meV per atom above another structure of this formula, one from the Materials Project in space group Pnma."]}, "run_times": {"this_property": ["r²SCAN single point, 2 runs (12 atoms): 9 s (48 k-points) and 19 s (144 k-points) on 4 vCPUs.", "r²SCAN single point with band energies, 2 runs (12 atoms, 48 k-points): 11 s (bands at 8 k-points) and 13 s (bands at 52 k-points) on 4 vCPUs.", "r²SCAN+SOC single point with band energies (12 atoms, 48 k-points, with a search for the band edges over many further k-points): 18 s on 16 vCPUs (AMD EPYC).", "Together these used 8.3 vCPU-minutes."]}}